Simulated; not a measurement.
{"material": "amorphous La₅₀Ta₁₉Hf₁₇Bi₁₄ oxide", "nominal_atomic_percent": {"Bi": 5.05, "Hf": 6.13, "La": 18.02, "O": 63.96, "Ta": 6.85}, "how_its_cells_were_made": "The learned potential PET-MAD-S 1.6 cooled 6 melts of about 100 atoms (starting temperature 3600 to 4300 K) at 79 to 95 K/ps, with its pressure corrected to DFT's, to 45% of their starting temperature, and then to 300 K in a few ps. VASP, in r²SCAN+rVV10 without spin, then relaxed each glass's atoms and volume at 0 K. Springs kept the hot anions from pairing. So fast a quench leaves more disorder than a real glass has, and the composition may really crystallise or unmix.", "cell": "Number 6 of 6. One cell's values scatter about the glass's.", "atoms_in_the_cell": {"Bi": 5, "Hf": 7, "La": 19, "O": 65, "Ta": 6}, "structure": {"method": "A learned potential's quench, last relaxed in r²SCAN+rVV10 by our DFT code.", "cubic_cell_side_angstrom": 11.542, "positions_angstrom": {"Bi": [[10.54, 1.95, 5.89], [10.98, 5.05, 10.03], [5.42, 9.4, 7.08], [8.12, 3.44, 8.04], [10.75, 8.2, 8.92]], "Hf": [[10.2, 10.18, 0.8], [0.41, 1.34, 2.9], [2.79, 7.89, 8.33], [2.32, 4.57, 3.56], [2.66, 2.13, 5.79], [5.69, 3.22, 3.09], [9.31, 10.26, 6.26]], "La": [[4.83, 8.7, 11.1], [8.54, 1.25, 2.89], [1.97, 10.53, 0.44], [1.67, 10.39, 5.95], [1.74, 6.91, 0.26], [4.44, 0.89, 8.83], [4.56, 11.52, 3.31], [8.46, 6.84, 6.88], [11.07, 8.18, 3.31], [8.47, 7.17, 0.31], [4.96, 5.3, 6.45], [10.4, 4.47, 2.49], [8.07, 10.75, 9.5], [3.47, 7.84, 3.44], [2.47, 2.68, 0.33], [0.87, 5.88, 6.17], [6.41, 3.12, 11.04], [7.26, 8.77, 3.52], [0.57, 0.88, 8.99]], "O": [[9.12, 8.87, 1.96], [2.28, 0.94, 7.39], [4.07, 6.46, 11.14], [6.38, 0.74, 10.57], [6.65, 5.46, 0.05], [4.72, 3.75, 1.16], [9.39, 6.68, 9.71], [0.56, 5.89, 3.61], [3.69, 3.3, 7.18], [6.27, 4.1, 4.94], [10.45, 2.12, 1.58], [7.0, 10.89, 2.51], [9.71, 1.12, 9.44], [2.59, 8.78, 10.1], [9.52, 9.19, 10.71], [3.25, 0.4, 4.98], [9.5, 8.67, 5.02], [8.08, 2.45, 6.19], [0.21, 8.87, 1.04], [1.85, 4.62, 10.52], [7.84, 3.59, 2.9], [3.13, 5.94, 4.92], [6.96, 9.65, 11.52], [1.51, 8.98, 4.08], [2.52, 0.7, 10.37], [4.95, 9.41, 4.06], [9.33, 0.45, 5.05], [3.04, 8.62, 1.28], [6.41, 2.61, 8.71], [1.46, 3.71, 5.26], [3.77, 3.06, 3.93], [6.34, 1.47, 4.23], [10.82, 5.77, 0.5], [3.39, 9.73, 7.47], [2.75, 5.76, 7.97], [4.65, 10.89, 0.81], [9.14, 5.17, 5.12], [5.7, 7.55, 1.59], [8.55, 6.26, 2.64], [0.14, 2.53, 10.78], [3.13, 5.75, 2.04], [7.35, 10.5, 5.26], [11.36, 11.45, 11.22], [0.81, 1.1, 4.92], [11.08, 10.89, 7.01], [10.45, 2.6, 3.95], [7.03, 5.18, 7.62], [5.45, 0.47, 6.74], [10.63, 6.52, 7.39], [0.7, 6.81, 9.67], [4.74, 7.46, 7.81], [1.07, 3.34, 8.2], [8.84, 3.24, 11.1], [10.88, 11.22, 2.56], [1.18, 3.35, 2.33], [2.13, 0.79, 1.99], [3.9, 3.06, 9.9], [6.25, 1.68, 1.59], [1.37, 8.07, 7.01], [8.16, 0.08, 7.4], [5.79, 5.29, 2.88], [8.72, 0.28, 0.49], [6.84, 6.81, 5.03], [5.69, 10.09, 9.03], [8.72, 9.03, 7.79]], "Ta": [[10.0, 1.77, 11.22], [5.08, 5.78, 1.09], [6.47, 11.35, 0.71], [7.6, 5.27, 4.06], [7.07, 0.76, 5.93], [2.64, 4.06, 8.81]]}}, "density": {"method": "The volume that VASP's r²SCAN+rVV10 gave after the learned potential's quench.", "known_error": "It was 4% from the measured density (root mean square) in 45 oxide glasses and dense films.", "g_per_cm3": 7.62}, "thermal_conductivity": {"method": "Calculated by the harmonic theory of Allen and Feldman, in r²SCAN+rVV10 without spin, by our plane-wave PAW DFT code. That relaxed the cell's atoms again at its volume, to 0.003 eV/Å, and found its force constants by perturbation theory, at 500 eV and Γ. They were interpolated to 4×4×4 wavevectors, with the long-ranged forces of the Born charges. A mode's diffusivity sums its couplings to the others by the heat flux, and we gave that sum's delta function a Gaussian's standard deviation of 0.89 meV, which is four spacings of the lower half of the modes. The modes have Bose–Einstein statistics, and the structure is frozen at every temperature. Anharmonicity, the long free paths of sound waves, any electrons' heat and a film's interfaces are left out.", "known_error": "It usually reads low, and it failed its check on films. For about 55 bulk oxide glasses at room temperature, it gave a median 0.8 of the measured value, and 0.65 to 1.1 for eight in ten. About a quarter of those were measured as diffusivities, which we multiplied by our own heat capacities. For 19 oxide and nitride films the median was 0.8 too, but that range was 0.5 to 1.6, and it predicted the changes between one laboratory's films no better than assuming none. In–Zn and In–Ga–Zn oxides read 0.45 to 0.75, and no oxide of Hf or Zr could be checked. Other temperatures are nearly unchecked, and the cold values can be much lower still, as Si₃N₄'s was at 100 K.", "cautions": ["Some of these results are doubtful; see the notes after them."], "at_300_k_w_per_m_k": 0.686, "along_x_y_and_z_at_300_k_w_per_m_k": [0.673, 0.719, 0.664], "by_temperature_w_per_m_k": {"100 K": 0.372, "150 K": 0.496, "200 K": 0.584, "250 K": 0.644, "300 K": 0.686, "400 K": 0.735, "500 K": 0.761, "600 K": 0.777}, "notes_on_the_results": {"cautions": ["In this cell, the Bragg reflections are near or over our limit for a glass, so there may be some crystalline order."]}}, "dielectric_response": {"method": "Perturbation theory in r²SCAN+rVV10 by our DFT code, on a shifted 2×2×2 mesh, with the ions' part from the harmonic modes at Γ. One soft mode can dominate that part in a cell.", "known_error": "These weren't themselves checked against measurements. In 356 oxide cells both constants were a median 2% above those of a method in VASP, whose static constant erred by about 25% against measured oxides. That one was 1.6 to 1.8 times too high for five of nine films with much La or Zr, and only 0.4 to 0.6 of the four highest measured constants, those of Nb₂O₅, SrTa₂O₆, LaLuO₃ and a bismuth borate.", "electronic_dielectric_constant": 4.44, "static_dielectric_constant": 25.4, "mean_born_charges_e": {"Bi": 3.66, "Hf": 4.88, "La": 4.26, "O": -2.57, "Ta": 5.64}}, "run_times": ["r²SCAN+rVV10 relaxation, perturbation theory with a field and Allen–Feldman sums in our DFT code (102 atoms): 919 s on 16 vCPUs (AMD EPYC)."]}